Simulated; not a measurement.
{"formula": "Sc3Co", "space_group": "Cmcm", "property": "magnetocrystalline anisotropy and orbital moments", "method": {"name": "r²SCAN with spin–orbit coupling, in the projected form, by second variation, summed by tetrahedra", "program": "dft", "known_error": "On 20 ferromagnetic metals in our tests, given their measured structures and orders, it had the measured easy direction for 16 and the anisotropy constant within a factor of two for 10, but another order can reverse its sign. r²SCAN has no unique form for spins that can tilt. On 60 random magnets with small cells, in the DFT code but with smearing, older PAW data and coarser k-meshes, the spin–orbit part in its multicollinear form, which we trust less, differed from the projected form's by a median of 21%, and had the other sign for 6. In the projected form, second variation came within 10% of self-consistent runs for 56 of the 58 of those that had both."}, "notes": ["The anisotropy is for 0 K, and includes the dipolar energy. We haven't tested the orbital moments against measurements.", "An element's sites are numbered as they come in the structure.", "The remaining notes are on the crystal's structure and ground state.", "r²SCAN puts the magnetic metals Cr, Fe and Co too low in energy beside many of their compounds, so one that has been made can seem unstable, most of all where that element is among its competing phases.", "r²SCAN can give a metal moments that are too large, or that the real one lacks, and can choose the wrong order."], "structure": {"cell": {"a": 3.333, "b": 11.36, "c": 8.692}, "sites": [["Sc", "4c", 0, 0.0708, 0.25], ["Sc", "8f", 0, 0.3582, 0.0668], ["Co", "4c", 0, 0.7445, 0.25]], "relaxed_in": "r²SCAN", "starting_structure": "a calculated one from the Alexandria database"}, "values": {"anisotropy_constant_MJ_per_m3": 0.049, "anisotropy_energy_meV_per_magnetic_atom": 0.025, "easy_axis": "b", "hard_axis": "a", "direction_is_clear_of_the_k_point_error": true, "orbital_moments_μB": {"spins along b": {"Sc1": 0.001, "Sc2": -0.005, "Co": 0.038}, "spins along c": {"Sc1": -0.005, "Sc2": -0.003, "Co": 0.041}}}, "ground_state": {"method": "r²SCAN", "program": "dft", "energy_above_hull_meV_per_atom": 27, "magnetic_order": "ferrimagnetic", "kind_of_order_is_decided_in_this_method": false}, "notes_on_the_results": {"notes": ["Spin–orbit coupling is added to the collinear state by second variation. In r²SCAN the spin moments within atomic spheres are Sc1 −0.06, Sc2 −0.15, Co 0.99 μB.", "The easiest direction is b. Spins along c cost 0.0253 meV per magnetic atom more, and along a, the hardest, 0.0647. The barrier between the first two is K = 0.049 MJ/m³, to within about 0.003 from the k-points and how they are summed.", "In meV per magnetic atom, the energy along c less that along b is made of +0.0202 from spin–orbit coupling in second variation with smearing, +0.0031 from removing the smearing and +0.0021 from the dipolar fields between the atoms (without a sample's shape). Half the change in each element's spin–orbit energy is Sc +0.0018, Co +0.0180. That splits what two elements cause together equally between them, and would add up to the first part if second order were exact.", "Orbital moments are means over a site's atoms, projected on orthogonalised (Löwdin) atomic orbitals, in second variation, and positive where parallel to the atom's spin.", "The dipolar part is summed over the spin density of the run without spin–orbit coupling. It leaves out each atom's field on itself, taking an atom to be all the points that lie nearest to it. With touching spheres as the atoms, it would be +0.0012 meV per magnetic atom, in place of +0.0021.", "In its projected form, r²SCAN sees the spin density only along the direction that is being tested, so a tilt of the spins away from that direction has no exchange field.", "The finest k-mesh has 2,592 points. The directions' energies are summed on it by tetrahedra, which have no smearing but converge more slowly with the k-mesh. The density, the spin and orbital moments and the elements' shares have a Gaussian smearing of 0.1 eV. The PAW data and the cutoff, of 561 eV, are the defaults of the DFT code.", "The remaining notes are on the crystal's structure and ground state.", "Another structure of this formula, one built by analogy with a form of Y₃Co, in space group P2_12_12_1, lies 10 meV per atom below the crystal.", "Another structure of this formula, in space group Pnma, lies 8 meV per atom below the crystal."]}, "run_times": {"this_property": ["r²SCAN single point (8 atoms, 324 k-points, spin-polarised): 62 s on 4 vCPUs (Intel Xeon).", "NumPy and SciPy, dipolar sum over the spin density: 4 s on 4 vCPUs (Intel Xeon).", "r²SCAN single point with force-theorem magnetic anisotropy, continued from the converged state (8 atoms, 324 k-points, 2,592-point k-mesh for the non-self-consistent bands, spin-polarised): 4.3 min on 4 vCPUs (Intel Xeon).", "Together these used 22 vCPU-minutes."]}}